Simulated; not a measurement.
{"material": "amorphous SiO₂/largely crystalline HfO₂ with an oxide layer of 75% Ti and 25% V", "family": "dipole layers between amorphous silica and largely crystalline hafnia", "design": {"dopant": "V", "codopant": "Ti", "share": 75}, "added_cations_1e14_per_cm2": {"Ti": 5.44, "V": 1.81}, "method": "Learned potentials made this structure. NEP89 quenched the two films, and PET-MAD relaxed them, and then, with every mass set to 25 u, melted the middle of the stack at 5000 K, held it at 3200 K for 4.5 ps, cooled it to 1400 K in 9 ps and then to 100 K, and relaxed it. r²SCAN at 500 eV (PAW, Γ point, dipole correction) then relaxed it for up to 12 steps, towards 0.12 eV/Å. Atoms tagged 0 stayed where the potentials put them, and those tagged 2 moved as one body. The undoped stacks' and crystalline oxides' values were calculated beforehand in the DFT code, with the same PAW files. A threshold shift is the vacuum step of a blank, which is the same stack with a layer of HfO₂, less this stack's.", "check_against_measurements": "This method missed its check: for six elements, differences between mean shifts were 0.32 V off, where 0.25 was allowed and predicting no change gives 0.44. That supports a large change's direction, and not its size. The other quantities are unchecked. Measured with Ti alone, in other stacks: about +0.25 V for 1 nm of its oxide (Maeng et al., Applied Physics Letters 96, 082905, 2010). No measured shift was compared for V.", "limits": "There is no silicon channel, gate metal or fixed charge, and the layer was put at the interface by hand. The potentials have no explicit long-range electrostatics. PET-MAD's energies favour large dipoles more than r²SCAN's do, so it probably exaggerates differences between layers. The slab's free faces can set its gap. The melt's height is fixed by an assumed volume for each oxide, which the added thickness mostly repeats.", "note": "This is one small glass. Its step scatters from glass to glass by 0.6 to 1.2 V, depending on the layer, so only the mean of many is a prediction. A state's shares are as the DFT code divides it among the atoms, and another division would give other shares.", "zero_of_the_shifts": "The blank only adds HfO₂ to HfO₂, which should shift nothing, yet its vacuum step lies 0.26 ± 0.05 V from that of the stack with no layer, for an unknown cause. So the zero of these shifts is unsure by about that much, and those from the blank were mostly more negative than the measured ones. This layer's mean shift is negative from the blank and positive from the stack with no layer, so the calculation doesn't show which way it moves a threshold.", "threshold_shift_of_all_cells_V": {"mean": -0.18, "standard_error": 0.066, "cells": 126, "mean_from_the_stack_with_no_layer": 0.095}, "r2SCAN": {"vacuum_step_hafnia_less_silica_eV": -0.136, "slab_gap_eV": 1.961, "highest_filled_state_shares": {"Si": 0.0, "O": 0.94, "Hf": 0.06, "V": 0.0, "Ti": 0.01}, "lowest_empty_state_shares": {"Si": 0.0, "O": 0.24, "Hf": 0.0, "V": 0.68, "Ti": 0.07}, "threshold_shift_V": -1.237, "largest_force_left_eV_per_angstrom": 0.109, "dopants": {"Ti": {"effective_coordination_number": 4.02, "oxygen_bond_angstrom": 1.833, "share_of_its_oxygens_on_Si": 0.36, "share_of_its_oxygens_on_Hf": 0.45}, "V": {"effective_coordination_number": 4.06, "oxygen_bond_angstrom": 1.752, "share_of_its_oxygens_on_Si": 0.12, "share_of_its_oxygens_on_Hf": 0.38}}, "Si_O_Si_bridges": 42, "oxygens_on_one_Si": 11, "O_O_bonds": 0}, "structure_from_the_learned_potentials": {"cell_angstrom": [10.5, 10.5, 29.0], "elements": "Si Si Si O Si O Si O O O O Si Si Si Si O O Si O Si Si O O Si O Si O O Si O O Si O Si O Si Si O Si Si Si O O O O O O O O Si O O O O Si O O O O O O O O O O O O O O O O O O Hf Hf O O O O O O O O O Hf O O O O O O O O Hf O O O Hf O Hf O O Hf O Hf Hf Hf O O O Hf O O Hf Hf O O Hf O O Hf Hf O O O Hf Hf O O Hf Hf O Hf O O O O Hf Hf O O Hf O O O O O V Ti O O O O Ti O O Ti V O O O O O O O Ti Ti O Ti", "tags": "1011110001110111010111011010011010000100011100000101010010010000010101112111121121112221222121112212112211222222221122221121211112112121121212211111111111111111111111111", "positions_angstrom": [[3.38, 6.685, 13.015], [4.583, 10.281, 6.084], [4.537, 6.168, 10.426], [0.569, 9.341, 12.861], [9.794, 8.993, 11.94], [8.348, 3.891, 10.033], [7.96, 3.932, 8.47], [3.571, 0.845, 5.326], [2.392, 4.998, 7.588], [0.927, 3.323, 13.42], [5.774, 6.824, 9.631], [9.437, 10.225, 16.229], [2.43, 1.911, 5.843], [2.099, 1.355, 11.186], [4.508, 3.023, 10.42], [2.921, 0.898, 9.859], [4.439, 0.126, 7.687], [1.486, 4.152, 12.174], [9.932, 1.533, 7.343], [9.188, 4.937, 10.946], [9.385, 1.223, 11.26], [4.585, 6.694, 11.921], [4.771, 2.489, 8.865], [2.109, 9.586, 13.265], [4.796, 4.559, 10.487], [3.667, 1.329, 8.489], [3.154, 6.43, 9.671], [2.744, 3.464, 5.415], [8.448, 7.494, 6.641], [8.876, 7.826, 12.518], [4.006, 6.431, 14.461], [3.612, 7.319, 6.371], [2.36, 5.474, 12.517], [7.721, 10.218, 5.903], [0.664, 5.128, 5.722], [2.115, 6.365, 8.42], [6.062, 6.389, 8.11], [8.84, 2.429, 12.149], [2.249, 4.91, 5.964], [8.604, 1.15, 8.196], [9.87, 1.815, 5.739], [2.533, 3.016, 11.271], [10.228, 8.602, 10.395], [8.94, 6.34, 10.166], [9.361, 3.34, 5.401], [0.924, 1.578, 5.274], [7.606, 2.42, 8.011], [9.434, 7.773, 7.919], [8.337, 8.736, 5.601], [9.924, 7.361, 9.394], [4.711, 6.505, 7.25], [5.204, 10.487, 13.942], [7.852, 10.403, 7.515], [8.935, 10.35, 11.96], [9.651, 4.77, 6.145], [9.295, 4.494, 7.718], [0.711, 6.45, 9.121], [6.132, 10.405, 5.557], [3.072, 6.178, 5.315], [8.432, 5.057, 12.379], [4.128, 8.732, 5.785], [7.008, 7.414, 7.335], [8.808, 6.131, 5.811], [6.715, 4.896, 8.099], [2.352, 7.602, 7.381], [2.776, 8.17, 12.894], [8.712, 0.802, 5.159], [0.515, 1.324, 11.08], [2.51, 1.845, 7.47], [8.871, 1.016, 9.748], [6.396, 7.449, 14.123], [0.259, 4.55, 11.174], [8.664, 1.683, 23.767], [3.031, 6.917, 19.724], [8.522, 0.133, 19.695], [7.864, 4.54, 17.647], [4.38, 8.616, 20.18], [8.634, 3.433, 21.813], [10.486, 4.956, 16.408], [5.1, 3.332, 18.392], [0.98, 8.669, 23.841], [5.626, 8.9, 16.404], [6.683, 10.05, 19.129], [2.207, 4.539, 15.256], [4.789, 5.171, 22.297], [8.668, 8.675, 23.777], [8.632, 10.422, 21.821], [1.65, 10.236, 17.938], [5.909, 3.424, 22.001], [3.419, 1.675, 23.779], [8.637, 6.933, 21.811], [4.609, 1.594, 20.212], [0.664, 6.927, 22.012], [3.404, 3.378, 19.682], [4.607, 5.239, 20.132], [9.911, 5.24, 20.058], [3.42, 8.666, 23.767], [7.378, 6.924, 23.393], [1.824, 8.715, 19.883], [10.044, 5.179, 22.298], [10.23, 3.291, 18.282], [0.189, 9.163, 16.209], [7.373, 3.428, 23.393], [3.385, 6.904, 21.819], [8.437, 6.71, 19.77], [2.912, 0.034, 19.723], [10.044, 8.674, 22.31], [3.379, 10.428, 21.822], [3.38, 3.415, 21.813], [3.418, 5.162, 23.773], [10.045, 1.676, 22.305], [0.978, 1.677, 23.836], [0.975, 5.177, 23.831], [7.376, 10.426, 23.401], [0.423, 8.58, 18.339], [9.229, 10.211, 17.858], [0.657, 3.426, 22.015], [2.129, 10.422, 23.411], [6.229, 8.672, 23.825], [0.658, 10.424, 22.027], [8.74, 3.435, 19.556], [5.39, 8.635, 18.369], [6.223, 5.175, 23.822], [4.234, 10.432, 18.207], [8.665, 5.183, 23.764], [0.86, 4.898, 18.408], [5.718, 1.376, 18.425], [8.868, 6.52, 14.938], [9.542, 8.668, 20.0], [2.128, 6.918, 23.404], [0.418, 3.214, 15.387], [9.372, 6.942, 17.909], [4.788, 1.676, 22.303], [7.307, 5.0, 19.947], [6.226, 1.681, 23.826], [9.713, 1.648, 20.268], [8.165, 9.961, 15.326], [4.796, 8.67, 22.3], [5.867, 5.3, 18.416], [5.904, 10.425, 22.017], [6.767, 7.258, 18.925], [2.128, 3.422, 23.402], [5.91, 6.921, 22.002], [7.507, 1.91, 19.14], [8.967, 3.398, 14.872], [4.97, 2.08, 11.575], [2.607, 3.947, 17.756], [3.352, 3.696, 16.038], [7.941, 3.398, 13.47], [6.658, 4.988, 14.104], [2.145, 1.836, 19.69], [10.293, 1.088, 15.782], [4.328, 6.852, 18.168], [7.93, 6.643, 13.488], [4.01, 2.646, 14.65], [4.722, 4.708, 16.2], [1.543, 0.296, 16.209], [5.703, 6.085, 15.032], [6.123, 1.104, 16.481], [6.576, 6.304, 16.48], [1.484, 6.883, 18.209], [2.103, 5.044, 19.989], [6.624, 2.252, 13.791], [2.023, 2.074, 16.13], [2.369, 10.0, 14.788], [4.957, 1.682, 13.484], [6.305, 10.181, 15.424], [2.64, 0.418, 12.392], [8.797, 5.728, 16.621]]}, "structure_after_r2SCAN": {"cell_angstrom": [10.5, 10.5, 29.0], "elements": "Si Si Si O Si O Si O O O O Si Si Si Si O O Si O Si Si O O Si O Si O O Si O O Si O Si O Si Si O Si Si Si O O O O O O O O Si O O O O Si O O O O O O O O O O O O O O O O O O Hf Hf O O O O O O O O O Hf O O O O O O O O Hf O O O Hf O Hf O O Hf O Hf Hf Hf O O O Hf O O Hf Hf O O Hf O O Hf Hf O O O Hf Hf O O Hf Hf O Hf O O O O Hf Hf O O Hf O O O O O V Ti O O O O Ti O O Ti V O O O O O O O Ti Ti O Ti", "tags": "1011110001110111010111011010011010000100011100000101010010010000010101112111121121112221222121112212112211222222221122221121211112112121121212211111111111111111111111111", "positions_angstrom": [[3.435, 6.55, 13.037], [4.583, 10.281, 6.084], [4.535, 6.119, 10.428], [0.605, 9.272, 12.871], [9.823, 8.938, 11.956], [8.372, 3.859, 10.022], [7.96, 3.932, 8.47], [3.571, 0.845, 5.326], [2.392, 4.998, 7.588], [1.017, 3.15, 13.38], [5.762, 6.798, 9.631], [9.564, 9.947, 16.205], [2.43, 1.911, 5.843], [2.153, 1.237, 11.175], [4.49, 2.971, 10.461], [2.94, 0.809, 9.826], [4.439, 0.126, 7.687], [1.538, 4.036, 12.161], [9.932, 1.533, 7.343], [9.245, 4.868, 10.944], [9.442, 1.165, 11.243], [4.623, 6.62, 11.929], [4.771, 2.489, 8.865], [2.161, 9.452, 13.246], [4.777, 4.512, 10.489], [3.667, 1.329, 8.489], [3.15, 6.409, 9.677], [2.744, 3.464, 5.415], [8.448, 7.494, 6.641], [8.914, 7.771, 12.534], [4.078, 6.254, 14.469], [3.612, 7.319, 6.371], [2.429, 5.336, 12.516], [7.721, 10.218, 5.903], [0.664, 5.128, 5.722], [2.115, 6.365, 8.42], [6.062, 6.389, 8.11], [8.934, 2.399, 12.102], [2.249, 4.91, 5.964], [8.604, 1.15, 8.196], [9.87, 1.815, 5.739], [2.607, 2.911, 11.227], [10.242, 8.566, 10.401], [8.98, 6.285, 10.179], [9.361, 3.34, 5.401], [0.924, 1.578, 5.274], [7.606, 2.42, 8.011], [9.434, 7.773, 7.919], [8.337, 8.736, 5.601], [9.922, 7.335, 9.397], [4.711, 6.505, 7.25], [5.354, 10.279, 13.881], [7.852, 10.403, 7.515], [8.978, 10.306, 11.96], [9.651, 4.77, 6.145], [9.295, 4.494, 7.718], [0.706, 6.432, 9.099], [6.132, 10.405, 5.557], [3.072, 6.178, 5.315], [8.508, 4.975, 12.382], [4.128, 8.732, 5.785], [7.008, 7.414, 7.335], [8.808, 6.131, 5.811], [6.715, 4.896, 8.099], [2.352, 7.602, 7.381], [2.771, 8.007, 12.901], [8.712, 0.802, 5.159], [0.573, 1.232, 11.064], [2.51, 1.845, 7.47], [8.91, 0.984, 9.735], [6.479, 7.286, 14.15], [0.322, 4.467, 11.153], [8.824, 1.382, 23.743], [3.193, 6.636, 19.703], [8.672, -0.166, 19.675], [8.028, 4.289, 17.61], [4.541, 8.322, 20.148], [8.794, 3.132, 21.789], [10.637, 4.721, 16.372], [5.246, 3.052, 18.34], [1.139, 8.368, 23.817], [5.726, 8.617, 16.366], [6.832, 9.772, 19.12], [2.331, 4.299, 15.23], [4.948, 4.87, 22.273], [8.827, 8.374, 23.753], [8.791, 10.121, 21.797], [1.802, 9.976, 17.918], [6.068, 3.123, 21.977], [3.578, 1.374, 23.755], [8.797, 6.632, 21.788], [4.78, 1.306, 20.177], [0.824, 6.626, 21.988], [3.558, 3.09, 19.655], [4.774, 4.946, 20.109], [10.08, 4.94, 20.03], [3.58, 8.365, 23.743], [7.538, 6.623, 23.37], [1.983, 8.435, 19.85], [10.204, 4.878, 22.274], [10.4, 3.021, 18.212], [0.339, 8.914, 16.167], [7.532, 3.128, 23.369], [3.545, 6.603, 21.795], [8.605, 6.414, 19.752], [3.086, -0.251, 19.701], [10.204, 8.373, 22.286], [3.538, 10.127, 21.798], [3.539, 3.114, 21.79], [3.578, 4.861, 23.749], [10.204, 1.375, 22.282], [1.137, 1.376, 23.812], [1.134, 4.876, 23.807], [7.535, 10.125, 23.377], [0.589, 8.307, 18.308], [9.375, 9.891, 17.834], [0.816, 3.125, 21.991], [2.289, 10.121, 23.387], [6.388, 8.371, 23.801], [0.817, 10.123, 22.003], [8.926, 3.121, 19.522], [5.558, 8.35, 18.346], [6.383, 4.874, 23.799], [4.4, 10.139, 18.184], [8.824, 4.882, 23.74], [1.005, 4.654, 18.395], [5.879, 1.095, 18.392], [8.982, 6.332, 14.913], [9.71, 8.375, 19.972], [2.287, 6.617, 23.38], [0.514, 2.985, 15.375], [9.547, 6.641, 17.892], [4.947, 1.375, 22.279], [7.478, 4.696, 19.92], [6.385, 1.38, 23.802], [9.866, 1.352, 20.231], [8.286, 9.657, 15.314], [4.956, 8.369, 22.277], [6.031, 5.017, 18.427], [6.063, 10.124, 21.993], [6.942, 6.975, 18.908], [2.288, 3.121, 23.378], [6.07, 6.62, 21.978], [7.692, 1.617, 19.046], [9.067, 3.244, 14.863], [5.032, 2.015, 11.575], [2.754, 3.692, 17.728], [3.474, 3.465, 16.022], [8.025, 3.291, 13.471], [6.712, 4.811, 14.062], [2.312, 1.552, 19.662], [10.382, 0.84, 15.768], [4.496, 6.563, 18.153], [8.018, 6.536, 13.497], [4.128, 2.396, 14.636], [4.836, 4.483, 16.148], [1.65, 0.077, 16.208], [5.791, 5.89, 15.033], [6.24, 0.824, 16.432], [6.704, 6.039, 16.459], [1.658, 6.613, 18.175], [2.262, 4.756, 19.96], [6.768, 2.083, 13.773], [2.105, 1.853, 16.103], [2.489, 9.86, 14.755], [5.107, 1.487, 13.462], [6.415, 9.9, 15.389], [2.697, 0.259, 12.34], [8.94, 5.461, 16.584]]}, "run_times": ["melt and quench of 2 cells with the learned potential PET-MAD, 64 runs (169 atoms): 1,965 to 6,290 s each on 4 vCPUs (AMD EPYC, Intel Xeon).", "r²SCAN relaxation, 128 runs (169 atoms): 113 to 1,026 s each on 16 vCPUs (AMD EPYC, Intel Xeon).", "HSE06 single point, 4 runs (169 atoms): 698 to 1,092 s each on 16 vCPUs (AMD EPYC, Intel Xeon)."]}